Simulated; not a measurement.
{"formula": "Pb3TeO4I2", "space_group": "Amm2", "property": "relaxed structure and formation energy", "method": {"name": "r²SCAN", "program": "dft", "known_error": "On oxides and halides in our tests, it missed measured formation enthalpies by 0.07 eV per atom and volumes by 1% on average. Its competing phases and elements may have used any of our builds. Put on one zero, their energies agreed within 0.13 meV per atom in nine of ten, but about one magnetic run in fifty ended in another state."}, "notes": ["A learned potential took the relaxation's first steps, and DFT finished it. No distortion of lower symmetry was looked for, except any that an order of spins or orbitals brings, so the crystal may be unstable against one.", "The values with spin–orbit coupling rest on a further run, with no atom moved. All the others leave it out. In our tests on four compounds of Pb, formation energies lay 0.12 eV per atom below measured enthalpies on average without the coupling, and 0.03 below with it.", "The hull is built from a list of measured and predicted phases of these elements, in the same method. Most of those were relaxed by a learned potential and then loosely by DFT, which in a few left the potential's cell as it was.", "Without spin–orbit coupling, which lowers free atoms of Tl, Pb, Bi and Po, the cohesive energy is too high.", "A label such as Pb1 counts that element's sites, in the structure's order.", "The formation energy is relative to fcc Pb, trigonal Te, solid I₂ and O₂ molecules.", "Our list of phases has no other structure of this formula, so none was compared.", "The gap in r²SCAN is typically 20 to 30% too narrow, by our tests.", "With spin–orbit coupling a gap in r²SCAN is usually too narrow, so it needn't be nearer the real one than the gap without."], "structure": {"cell": {"a": 5.73, "b": 5.75, "c": 13.813}, "sites": [["Pb", "2a", 0, 0, 0], ["Pb", "2a", 0, 0, 0.3099], ["Pb", "2b", 0.5, 0, 0.5025], ["Te", "2b", 0.5, 0, 0.8463], ["I", "2a", 0, 0, 0.6542], ["I", "2b", 0.5, 0, 0.1651], ["O", "8f", 0.2712, 0.2274, 0.9036]], "relaxed_in": "r²SCAN", "before_relaxation": {"source": "a calculated one, made by putting other elements into a structure from the Materials Project or the Crystallography Open Database and relaxing it with the learned potential PET-OMat", "space_group": "Amm2", "cell": {"a": 5.773, "b": 5.798, "c": 13.987}, "sites": [["Pb", "2a", 0, 0, 0], ["Pb", "2a", 0, 0, 0.3087], ["Pb", "2b", 0.5, 0, 0.502], ["Te", "2b", 0.5, 0, 0.8462], ["I", "2a", 0, 0, 0.6581], ["I", "2b", 0.5, 0, 0.1655], ["O", "8f", 0.2705, 0.2283, 0.9038]]}}, "values": {"formation_energy_eV_per_atom": -1.142, "energy_above_hull_meV_per_atom": 0, "cohesive_energy_eV_per_atom": 3.6, "band_gap_eV": 2.16, "gap_is_direct": false, "least_direct_gap_eV": 2.53, "density_g_per_cm3": 7.79, "volume_Å3_per_atom": 22.76, "magnetic_order": "none", "formation_energy_with_spin_orbit_eV_per_atom": -1.041, "band_gap_with_spin_orbit_eV": 1.72, "least_direct_gap_with_spin_orbit_eV": 1.99, "dimensions_of_bonding": 3, "is_polar": true, "nearest_neighbours_Å": {"Te–O": 2.01, "Pb–O": 2.43, "Pb–I": 3.49}, "neighbours": {"Pb1": "4 O at 2.43 Å and 4 I (2 at 3.58 and 2 at 3.66 Å) [PbO₄I₄ square antiprism]", "Pb2": "4 O at 2.56 Å and 4 I (2 at 3.49 and 2 at 3.59 Å) [PbO₄I₄ square antiprism]", "Pb3": "4 O at 2.46 Å and 4 I (2 at 3.55 and 2 at 3.65 Å) [PbO₄I₄ square antiprism]", "Te": "4 O at 2.01 Å", "I1": "6 Pb (2 at 3.55, 2 at 3.58 and 2 at 3.59 Å)", "I2": "6 Pb (2 at 3.49, 2 at 3.65 and 2 at 3.66 Å)", "O": "1 Te at 2.01 Å and 3 Pb (1 at 2.43, 1 at 2.46 and 1 at 2.56 Å)"}, "shortest_distances_of_other_pairs_Å": {"Pb–Te": 3.57, "Pb–Pb": 3.89}, "lowest_mixture_of_other_formulas": [{"formula": "Pb6(Te2O6)(TeO3)2I4", "space_group": "P-1", "share_of_atoms": 0.65, "formation_energy_eV_per_atom": -1.145, "structure_is_by_analogy": true}, {"formula": "Pb3O2I2", "space_group": "Pnma", "share_of_atoms": 0.35, "formation_energy_eV_per_atom": -1.101, "structure_is_from": "the Materials Project"}], "energy_above_that_mixture_meV_per_atom": -13}, "measured": ["Measured on Pb3TeO4I2 (tetragonal): density 7.73 g/cm³ (powder, X-ray density)."], "notes_on_the_results": {"notes": ["Through its 4 I and 4 O, Pb1 shares faces with 5 Pb, edges with 2 Pb and 2 Te, and corners with 8 Pb. Through its 4 I and 4 O, Pb2 shares a face with 1 Pb, edges with 8 Pb, and corners with 8 Pb and 4 Te. Through its 4 I and 4 O, Pb3 shares faces with 4 Pb, edges with 6 Pb and 2 Te, and corners with 4 Pb. Through its 4 O, Te shares edges with 4 Pb, and corners with 4 Pb.", "The relaxed crystal is itself among the listed phases, one built by analogy with a form of Pb₃TeCl₂O₄.", "No moments survive from a start with parallel spins.", "The band gap is indirect, from a point near k = (0, 0.32, 1) to Γ. The least direct gap lies at Γ. Here k is in the reciprocal axes of the conventional cell."]}, "run_times": {"relaxation_and_ground_state": ["r²SCAN single point, 2 runs (10 atoms, 36 k-points): 8 s and 13 s (spin-polarised) on 4 vCPUs (Intel Xeon).", "r²SCAN relaxation (10 atoms, 36 k-points, 6 steps): 22 s on 4 vCPUs (Intel Xeon).", "r²SCAN relaxation (10 atoms, 200 k-points, 2 steps): 10 s on 16 vCPUs (Intel Xeon).", "r²SCAN single point with band energies, 2 runs (10 atoms, 36 k-points): 14 s (bands at 32 k-points) and 27 s (bands at 73 k-points) on 4 vCPUs (Intel Xeon).", "r²SCAN+SOC single point with band energies, 2 runs (10 atoms, 36 k-points): 10 s (with a search for the band edges over many further k-points) and 11 s (bands at 12 k-points) on 16 vCPUs (AMD EPYC).", "Together these used 14 vCPU-minutes."]}}